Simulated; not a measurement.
{"formula": "C6H9Cl3O", "space_group": "P2_1/c", "property": "electric field gradients and quadrupole couplings", "method": {"name": "r²SCAN+rVV10", "program": "dft", "known_error": "In our tests on 74 crystals, 83 quadrupole couplings of various elements lay typically 10% from the measured ones, and within 25% four times in five, though small ones can be far off."}, "notes": ["The gradients are for atoms at rest. Vzz is the tensor's principal value of largest size. A coupling is the size of eQVzz/h, for the isotope's tabulated quadrupole moment Q (Stone, IAEA, INDC(NDS)-0833, 2021). A site's number counts its element's sites in the structure's order.", "Our tests had no ²H. Where water or a CH₃, NH₃ or NH₄ group turns, a measured coupling is an average, and can be far smaller.", "The remaining notes are on the crystal's structure and ground state.", "In a crystal of molecules, the gap in r²SCAN+rVV10 was typically 35 to 45% narrower than by G₀W₀ in our tests."], "caution": "Some of these results are doubtful; see the notes after them.", "values": {"sites": {"C1": {"Vzz_1e21_V_per_m2": 5.69, "asymmetry": 0.1}, "C2": {"Vzz_1e21_V_per_m2": -0.32, "asymmetry": 0.92}, "C3": {"Vzz_1e21_V_per_m2": 0.34, "asymmetry": 0.99}, "C4": {"Vzz_1e21_V_per_m2": -4.55, "asymmetry": 0.06}, "C5": {"Vzz_1e21_V_per_m2": 0.87, "asymmetry": 0.77}, "C6": {"Vzz_1e21_V_per_m2": 0.85, "asymmetry": 0.82}, "H1": {"Vzz_1e21_V_per_m2": 2.73, "asymmetry": 0.01, "isotope": "2H", "quadrupole_coupling_size_MHz": 0.189, "highest_NQR_line_MHz": 0.142}, "H2": {"Vzz_1e21_V_per_m2": 2.81, "asymmetry": 0.02, "isotope": "2H", "quadrupole_coupling_size_MHz": 0.194, "highest_NQR_line_MHz": 0.146}, "H3": {"Vzz_1e21_V_per_m2": 2.5, "asymmetry": 0.04, "isotope": "2H", "quadrupole_coupling_size_MHz": 0.173, "highest_NQR_line_MHz": 0.131}, "H4": {"Vzz_1e21_V_per_m2": 2.68, "asymmetry": 0.01, "isotope": "2H", "quadrupole_coupling_size_MHz": 0.185, "highest_NQR_line_MHz": 0.139}, "H5": {"Vzz_1e21_V_per_m2": 2.8, "asymmetry": 0.02, "isotope": "2H", "quadrupole_coupling_size_MHz": 0.193, "highest_NQR_line_MHz": 0.146}, "H6": {"Vzz_1e21_V_per_m2": 2.7, "asymmetry": 0.01, "isotope": "2H", "quadrupole_coupling_size_MHz": 0.186, "highest_NQR_line_MHz": 0.14}, "H7": {"Vzz_1e21_V_per_m2": 2.81, "asymmetry": 0.01, "isotope": "2H", "quadrupole_coupling_size_MHz": 0.194, "highest_NQR_line_MHz": 0.146}, "H8": {"Vzz_1e21_V_per_m2": 2.81, "asymmetry": 0.01, "isotope": "2H", "quadrupole_coupling_size_MHz": 0.194, "highest_NQR_line_MHz": 0.146}, "H9": {"Vzz_1e21_V_per_m2": 2.74, "asymmetry": 0.01, "isotope": "2H", "quadrupole_coupling_size_MHz": 0.189, "highest_NQR_line_MHz": 0.142}, "O": {"Vzz_1e21_V_per_m2": -16.9, "asymmetry": 0.25, "isotope": "17O", "quadrupole_coupling_size_MHz": 10.5, "highest_NQR_line_MHz": 3.11}, "Cl1": {"Vzz_1e21_V_per_m2": 38.2, "asymmetry": 0.02, "Vzz_axis": "towards a neighbouring C", "isotope": "35Cl", "quadrupole_coupling_size_MHz": 75.4, "highest_NQR_line_MHz": 37.7}, "Cl2": {"Vzz_1e21_V_per_m2": 37.3, "asymmetry": 0.02, "Vzz_axis": "towards a neighbouring C", "isotope": "35Cl", "quadrupole_coupling_size_MHz": 73.7, "highest_NQR_line_MHz": 36.9}, "Cl3": {"Vzz_1e21_V_per_m2": 38.1, "asymmetry": 0.02, "Vzz_axis": "towards a neighbouring C", "isotope": "35Cl", "quadrupole_coupling_size_MHz": 75.3, "highest_NQR_line_MHz": 37.7}}}, "structure": {"cell": {"a": 9.745, "b": 9.215, "c": 12.07, "beta": 127.33}, "sites": [["C", "4e", 0.1279, 0.1722, 0.3944], ["C", "4e", 0.1931, 0.1866, 0.9749], ["C", "4e", 0.2077, 0.1527, 0.3198], ["C", "4e", 0.2315, 0.679, 0.0565], ["C", "4e", 0.2819, 0.1982, 0.8276], ["C", "4e", 0.3383, 0.1387, 0.9685], ["H", "4e", 0.0846, 0.1101, 0.9178], ["H", "4e", 0.1151, 0.1065, 0.2161], ["H", "4e", 0.1106, 0.629, 0.0224], ["H", "4e", 0.1818, 0.1282, 0.7434], ["H", "4e", 0.2274, 0.1992, 0.0788], ["H", "4e", 0.3124, 0.0733, 0.3812], ["H", "4e", 0.358, 0.0217, 0.9778], ["H", "4e", 0.3882, 0.2035, 0.8206], ["H", "4e", 0.4595, 0.1898, 0.0529], ["O", "4e", 0.0277, 0.0892, 0.3899], ["Cl", "4e", 0.2239, 0.723, 0.9105], ["Cl", "4e", 0.2586, 0.6609, 0.6504], ["Cl", "4e", 0.3997, 0.5542, 0.1662]], "relaxed_in": "r²SCAN+rVV10", "starting_structure": "a measured one from the Crystallography Open Database"}, "ground_state": {"method": "r²SCAN+rVV10", "program": "dft", "energy_above_hull_meV_per_atom": 181, "magnetic_order": "none"}, "notes_on_the_results": {"notes": ["By Löwdin's projections, Cl1's p orbital along the axis of Vzz holds 1.23 electrons, and the two across it 1.94 each on average; Cl2's p orbital along the axis of Vzz holds 1.25 electrons, and the two across it 1.94 each on average; Cl3's p orbital along the axis of Vzz holds 1.24 electrons, and the two across it 1.94 each on average. These counts move charge from anions to cations, so they compare only between sites with like neighbours, and to about 0.03 electron. In our tests such counts followed large changes of a gradient, but not always those of about 10%.", "Where the asymmetry is near 1, Vzz's sign and axis say little.", "The remaining notes are on the crystal's structure and ground state.", "The crystal's relaxation moved far from the starting structure.", "Its volume ends 8% smaller than in the measured structure from which it began. The calculation leaves out thermal and zero-point expansion."]}, "run_times": {"this_property": ["r²SCAN+rVV10 single point with electric field gradients (76 atoms, 40 k-points): 32 s on 16 vCPUs (Intel Xeon).", "r²SCAN+rVV10 single point (76 atoms, 40 k-points): 77 s on 16 vCPUs (Intel Xeon).", "Together these used 29 vCPU-minutes."]}}